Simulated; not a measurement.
{"formula": "Sb2S3", "space_group": "Pnma", "property": "point defect", "of": {"defect": "Sb on S's site", "site": ["S", "4c", 0.376, 0.25, 0.5608]}, "method": {"name": "HSE06 supercell at one k-point, with the atoms relaxed from where r²SCAN+rVV10 left them after a search in PBEsol, and corrected for its size, with r²SCAN+rVV10's changes of energy in a larger supercell of 120 atoms", "program": "VASP 6.6.1, with our DFT code for the band gap and the permittivities, and pydefect 0.10.1 for the correction", "known_error": "This sort of defect wasn't checked systematically, but donors' levels deeper than 0.1 eV were 0.3 eV from measured ones on average, and anion vacancies' 0.5 eV; those tests had no larger supercell and no relaxation in the hybrid."}, "notes": ["Charges from +3 to −1 were calculated, in a supercell of 60 atoms whose images lie 11.2 Å apart. There, at one mean-value k-point, away from Γ, VASP relaxed 71 defect structures with PBEsol, and then, with r²SCAN+rVV10, the best at each charge that the defect held. A relaxation stops, often at its first step in the second functional, once it is predicted to gain under 4 meV more in the first or 8 meV in the second, and that gain is counted. One that runs out of steps may have up to 50 meV left. The size correction (after Kumagai and Oba) uses a static permittivity of 11 to 123 by axis. Each of three sites of S had its own search through the charges. The numbers here are for the site S3, on which the defect costs least in r²SCAN+rVV10, to within 0.05 eV, at a charge of +1.", "Only the nearest neighbours are listed, so longer bonds may be left out. An element's sites are numbered in the order in which the structure lists them.", "The remaining notes are on the crystal's structure and ground state.", "The gap in r²SCAN+rVV10 is typically 20 to 30% too narrow, by our tests."], "caution": "Some of these results are doubtful; see the notes after them.", "values": {"host_band_gap_eV": 1.83, "stable_charges": [3, 1, -1], "transition_levels": [{"charges": "+3/+1", "above_valence_band_eV": 0.76, "below_conduction_band_eV": 1.07}, {"charges": "+1/-1", "above_valence_band_eV": 1.1, "below_conduction_band_eV": 0.74}]}, "structure": {"cell": {"a": 11.479, "b": 3.842, "c": 11.215}, "sites": [["Sb", "4c", 0.0289, 0.25, 0.1732], ["Sb", "4c", 0.3526, 0.25, 0.965], ["S", "4c", 0.0496, 0.25, 0.6223], ["S", "4c", 0.2045, 0.25, 0.3091], ["S", "4c", 0.376, 0.25, 0.5608]], "relaxed_in": "r²SCAN+rVV10", "starting_structure": "a calculated one from the Materials Project"}, "ground_state": {"method": "r²SCAN+rVV10", "program": "our DFT code", "energy_above_hull_meV_per_atom": 0, "magnetic_order": "none"}, "notes_on_the_results": {"notes": ["VASP then relaxed the perfect cell and five of the defect's structures in HSE06, on the same lattice but without dispersion forces. The perfect cell's atoms moved by up to 0.04 Å, which gained 0.25 eV, and the defect's structures were given the same moves beforehand. The valence-band top is the perfect cell's highest level, moved by r²SCAN's step from its k-point to the true top. The gap of 1.83 eV is HSE06's by our DFT code on r²SCAN's structure, plus the 0.01 eV by which relaxing widened it at the cell's k-point. These values leave out spin–orbit coupling, which narrows the ground state's gap by 0.05 eV.", "With r²SCAN+rVV10, VASP also relaxed the states that are stable or nearly so in a larger supercell, of 120 atoms whose images lie 16.0 Å apart, and corrected them likewise. That changed their energies by −0.18 eV at +3, −0.05 eV at +2, −0.07 eV at +1, 0.00 eV at 0 and +0.05 eV at −1. HSE06 wasn't run in that cell, and its energies at those charges are given the same changes.", "As the Fermi level rises through the gap, the defect's charge goes from +3 to +1, then −1. (+3/+1) lies 0.76 eV above the valence-band top and 1.07 eV below the conduction-band bottom. It takes more than one electron at once (negative U), and there the charge +2 lies 0.41 eV higher. (+1/−1) lies 1.10 eV above the valence-band top and 0.74 eV below the conduction-band bottom. It takes more than one electron at once (negative U), and there the charge 0 lies 0.29 eV higher.", "Counting from the valence-band top, the study from r²SCAN+rVV10's energies, in HSE06's gap of 1.82 eV on r²SCAN's structure, has (+3/+1) at 0.68 eV; (+1/−1) at 1.02 eV.", "At a charge of −1, it has 5 Sb at 2.81 to 3.31 Å and 1 S at 3.35 Å, where S had 4 Sb at 2.52 to 3.46 Å and 1 S at 3.46 Å. At a charge of +1, it has 1 S at 2.46 Å and 2 Sb at 2.82 to 2.91 Å, where S had 2 Sb at 2.52 Å, and lies 0.7 Å off the site, and one Sb atom has moved 0.9 Å off its site. At a charge of +3, it has 2 S at 2.41 to 2.50 Å and 1 Sb at 2.82 Å, where S had 2 Sb at 2.52 Å, and lies 1.8 Å off the site, and one Sb atom has moved 1.9 Å away from the defect's site.", "The defect's own relaxation in HSE06 gained 0.09 eV at +3, 0.07 eV at +2, 0.07 eV at +1, 0.01 eV at 0 and 0.04 eV at −1.", "The following capture's numbers are only for information, and aren't settled, since one of its two states isn't counted as stable. At a charge of 0 the defect can capture an electron from the conduction-band bottom, which frees 1.03 eV. The atoms then move, by 4.4 amu^½ Å in mass-weighted distance, and give 0.49 eV to phonons, so the emission peaks at 0.54 eV. Of that relaxation, 0.15 eV is the correction for the cell's size, mostly for the ions' polarisation beyond it. The motion and its forces are only those within the cell. By the forces that set off that motion, the phonons' mean energy is 20 meV, and so the Huang–Rhys factor is 24. That makes the band 0.23 eV wide at half its height in the cold, and 0.38 eV at 300 K. The two states' parabolas cross 0.15 eV up, which is the classical barrier to capture without light. Any error in HSE06's gap passes into these energies. This capture is at the level (0/−1), 0.81 eV above the valence-band top and 1.03 eV below the conduction-band bottom. That isn't among the levels above, since the state at a charge of 0 misses being stable by 0.29 eV where it comes nearest. In that state, with one unpaired electron and 54% of the atoms' spin on one Sb, it has 5 Sb at 2.82 to 3.35 Å and 1 S at 3.35 Å, where S had 5 Sb at 2.52 to 3.46 Å and 1 S at 3.46 Å.", "Not every starting structure settled in the search for a distortion that traps an electron at a charge of +1, so a lower state at a charge of 0 may have been missed.", "The levels on the other sites are only for information, and are from r²SCAN+rVV10's energies in the first supercell, counted from HSE06's valence-band top. On S2 it costs 0.04 eV more in mid-gap, and has (+3/+1) at 0.69 eV; (+1/−1) at 0.78 eV. On S1 it costs 0.19 eV more in mid-gap, and has (+1/0) at 0.63 eV; (0/−1) at 0.72 eV.", "The remaining notes are on the crystal's structure and ground state.", "The crystal's relaxation began in space group Pmn2_1 with 20 atoms in the primitive cell, and ended within 0.03 Å of the higher symmetry of space group Pnma.", "Only estimates put some other structures of this formula higher, so one may still be lower. They rest partly on a stored DFT result in ABINIT's r²SCAN, shifted by a fit to the scale of our DFT code's r²SCAN+rVV10, and partly on a structure that a learned potential relaxed, and DFT didn't."]}, "run_times": {"this_property": ["Our DFT code, r²SCAN single point, 2 runs (20 atoms): 13 s (20 k-points) and 20 s (90 k-points) on 4 vCPUs (AMD EPYC).", "Our DFT code, r²SCAN single point with band energies (20 atoms, 20 k-points, bands at 59 k-points): 11 s on 16 vCPUs (AMD EPYC).", "Our DFT code, r²SCAN single point with band energies, 5 runs (20 atoms): from 13 s (20 k-points, bands at 4 k-points) to 18 s (48 k-points, bands at 4 k-points) on 4 vCPUs (AMD EPYC), summing to 80 s.", "Our DFT code, HSE06 single point with band energies (20 atoms, 32 k-points, bands at 2 k-points): 1.9 min on 32 vCPUs (AMD EPYC).", "Our DFT code, r²SCAN DFPT Γ-point phonons, permittivity and Born charges with their ground state (20 atoms, 32 k-points, 32-point k-mesh for the density and further k-points of its own for the field's response): 2.4 min on 16 vCPUs (AMD EPYC).", "Our DFT code, r²SCAN DFPT Γ-point phonons with their ground state (20 atoms, 126 k-points): 2.1 min on 16 vCPUs (AMD EPYC).", "pydefect, finite-size charge corrections, 80 runs: 2 to 5 s each on 4 vCPUs, summing to 3.2 min.", "Its runs, timed or not, include those on the perfect crystal, and the semilocal search for the defect's structures."]}}